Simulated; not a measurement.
{"series": "Sharp joins with Al3-terminated Al2La(111)", "what_changes": "the other conductor, and with it the match of the lattices", "about": "These values are gathered from the members' own records, and the series may have further members that aren't given here. A pair of members is compared in the methods that have both. The methods disagree on it if two put it in opposite orders, each by more than any stated margin, and it's otherwise too close to tell if one is within that margin. Signs are counted likewise. A percentage is null where the mean size is within the margin. Agreement between methods doesn't show that they're right.", "quantities": [{"quantity": "the specific resistance at 300 K, in fΩ m²", "methods_and_checks": ["Landauer transmission at zero bias between perfect leads, by plane-wave DFT, with every method on one structure. The value is 1/G − (1/G₁ + 1/G₂)/2, where G₁ and G₂ are the ballistic conductances of the two leads alone. This method missed its lab check. On sharp joins of 27 pairs of elemental metals, the main method differed from the resistances measured in cold, mostly sputtered multilayers by a factor of 1.8 on average, with 16 too high, and several off by over threefold. A magnet counted by a quarter of the sum of its two spins' resistances. Without the 4 pairs that mix most in those samples the mean factor was 1.6. Where two pairs' measurements differ by over 75%, it ordered them rightly 83% of the time. Through a layer of h-BN it was many orders of magnitude under the one measurement, whose transferred sheet may not have been in clean contact. We found no usable measurement for a conducting liner, a residue or a compound's join."], "members": [{"member": "Cu(111)", "note": "16:3 cells of Cu:Al2La, with their closest rows 30° apart and strains of up to 0.8%. Other forms, in r²SCAN: 1.81 (0.00 J/m² higher).", "r²SCAN": 1.91, "PBEsol": 1.71, "LAK": 2.1}, {"member": "Mo(110)", "note": "12:3 cells of Mo:Al2La, with their closest rows 0° apart and strains of up to 2.7%.", "r²SCAN": 2.76, "PBEsol": 2.54, "LAK": 2.93}, {"member": "Ru(0001)", "note": "13:3 cells of Ru:Al2La, with their closest rows 16° apart and strains of up to 1.1%. Other forms, in r²SCAN: 2.63 (0.01 J/m² higher).", "r²SCAN": 2.97, "PBEsol": 2.84, "LAK": 3.1}], "agreement": {"margin": 0.02, "all methods": {"on_each_member's_sign": {"agree": 3, "disagree": 0}, "on_each_pair's_order": {"agree": 3, "disagree": 0}}, "PBEsol against r²SCAN": {"on_each_member's_sign": {"agree": 3, "disagree": 0}, "on_each_pair's_order": {"agree": 3, "disagree": 0}, "mean_difference": -0.183, "mean_absolute_difference_as_percent_of_the_mean_size": 7.2, "mean_absolute_difference_in_changes_between_members_as_percent_of_their_mean_size": 8.5}, "LAK against r²SCAN": {"on_each_member's_sign": {"agree": 3, "disagree": 0}, "on_each_pair's_order": {"agree": 3, "disagree": 0}, "mean_difference": 0.163, "mean_absolute_difference_as_percent_of_the_mean_size": 6.4, "mean_absolute_difference_in_changes_between_members_as_percent_of_their_mean_size": 5.7}}}, {"quantity": "the work of adhesion (the least, where several interfaces were parted), in J/m²", "methods_and_checks": ["Plane-wave DFT, at 0 K, with the other methods as single points. Works of adhesion missed our lab check, on 12 similar pairs, nearly all with Cu. Clean cells at 0 K differed from the measurements, most of which were made hot, by 99% of their size on average (10 too high)."], "members": [{"member": "Cu(111)", "note": "16:3 cells of Cu:Al2La, with their closest rows 30° apart and strains of up to 0.8%.", "r²SCAN": 2.51, "PBEsol": 2.65, "RPBE": 1.97}, {"member": "Mo(110)", "note": "12:3 cells of Mo:Al2La, with their closest rows 0° apart and strains of up to 2.7%.", "r²SCAN": 3.69, "PBEsol": 3.8, "RPBE": 3.16}, {"member": "Ru(0001)", "note": "13:3 cells of Ru:Al2La, with their closest rows 16° apart and strains of up to 1.1%.", "r²SCAN": 3.7, "PBEsol": 3.85, "RPBE": 3.12}], "agreement": {"margin": 0.05, "all methods": {"on_each_member's_sign": {"agree": 3, "disagree": 0}, "on_each_pair's_order": {"agree": 2, "disagree": 0, "too_close_to_tell": 1}}, "PBEsol against r²SCAN": {"on_each_member's_sign": {"agree": 3, "disagree": 0}, "on_each_pair's_order": {"agree": 2, "disagree": 0, "too_close_to_tell": 1}, "mean_difference": 0.133, "mean_absolute_difference_as_percent_of_the_mean_size": 4.0, "mean_absolute_difference_in_changes_between_members_as_percent_of_their_mean_size": 3.4}, "RPBE against r²SCAN": {"on_each_member's_sign": {"agree": 3, "disagree": 0}, "on_each_pair's_order": {"agree": 2, "disagree": 0, "too_close_to_tell": 1}, "mean_difference": -0.55, "mean_absolute_difference_as_percent_of_the_mean_size": 16.7, "mean_absolute_difference_in_changes_between_members_as_percent_of_their_mean_size": 4.2}}}]}